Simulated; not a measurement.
{"series": "H in the O vacancy → the vacancy + H on a nearby anion, in a cell of charge +1, at the vacancy that O221 leaves in a stack of amorphous HfO₂ on amorphous Al₂O₃, and in stacks made from the same glass, by the share of Zr among Hf and Zr", "what_changes": "the share of Zr among Hf and Zr, and with it the glass's own bonds and built-in field, as it rearranged when its cations were replaced. So a change between members is partly an accident of this small cell, and needn't have the sign of the mean over a film", "about": "These values are gathered from the members' own records, and the series may have further members that aren't given here. A pair of members is compared in the methods that have both. The methods disagree on it if two put it in opposite orders, each by more than any stated margin, and it's otherwise too close to tell if one is within that margin. Signs are counted likewise. A percentage is null where the mean size is within the margin. Agreement between methods doesn't show that they're right.", "quantities": [{"quantity": "the barrier from the start, in eV", "methods_and_checks": ["Plane-wave PAW DFT, with waves that fade out about a cutoff of 510 eV and end at 561, the one k-point (¼, ¼, ¼) and 0.01 eV of Gaussian smearing. A learned potential proposed each route, and r²SCAN and HSE06 each relaxed its ends and its elastic band, unless a member's note says otherwise. The other hybrids are single points on HSE06's path, and the other functionals on r²SCAN's. Each member has its own lowest route, so the partner atoms can differ, as well as what the series changes. A route has a start and an end. Each is this route's own local minimum, with the reactants or the products side by side, and their lowest form can lie well under it. Against 10 measured activation energies of H₂'s reaction with dangling bonds and of the H's loss, with zero-point terms, HSE06 was 0.35 eV off on average (16% of their size). That missed our marks, but beat predicting no change between like cases. The others' mean misses were: HISS 0.36 eV (17%), r²SCAN 0.39 eV (18%). At the Si and Ge of a channel, its barriers counted from H₂ in the gas were on average 0.33 eV too low (21%), and its energies to free an H atom 0.48 eV too high (18%). Some of the measured barriers count from H₂ dissolved in the oxide, which could move that first error by 0.1 eV (6%) either way. Those are all in Si, SiGe, SiC or SiO₂, and no other material's, passivant's or step's energy was checked."], "members": [{"member": "0%: a vacancy of O, with amorphous HfO₂", "HSE06": 2.07, "HISS": 2.28, "r²SCAN": 2.15}, {"member": "100%: a vacancy of O, with amorphous ZrO₂", "note": "The two paths differ in whether Zr15–H251 changes, so some of the functionals' spread may come from that.", "HSE06": 2.1, "HISS": 2.3, "r²SCAN": 2.24}], "agreement": {"margin": 0.05, "all methods": {"on_each_member's_sign": {"agree": 2, "disagree": 0}, "on_each_pair's_order": {"agree": 0, "disagree": 0, "too_close_to_tell": 1}}, "HISS against HSE06": {"on_each_member's_sign": {"agree": 2, "disagree": 0}, "on_each_pair's_order": {"agree": 0, "disagree": 0, "too_close_to_tell": 1}, "mean_difference": 0.205, "mean_absolute_difference_as_percent_of_the_mean_size": 9.8, "mean_absolute_difference_in_changes_between_members_as_percent_of_their_mean_size": null}, "r²SCAN against HSE06": {"on_each_member's_sign": {"agree": 2, "disagree": 0}, "on_each_pair's_order": {"agree": 0, "disagree": 0, "too_close_to_tell": 1}, "mean_difference": 0.11, "mean_absolute_difference_as_percent_of_the_mean_size": 5.3, "mean_absolute_difference_in_changes_between_members_as_percent_of_their_mean_size": null}}}, {"quantity": "the reverse barrier, in eV", "methods_and_checks": ["Plane-wave PAW DFT, with waves that fade out about a cutoff of 510 eV and end at 561, the one k-point (¼, ¼, ¼) and 0.01 eV of Gaussian smearing. A learned potential proposed each route, and r²SCAN and HSE06 each relaxed its ends and its elastic band, unless a member's note says otherwise. The other hybrids are single points on HSE06's path, and the other functionals on r²SCAN's. Each member has its own lowest route, so the partner atoms can differ, as well as what the series changes. A route has a start and an end. Each is this route's own local minimum, with the reactants or the products side by side, and their lowest form can lie well under it. Against 10 measured activation energies of H₂'s reaction with dangling bonds and of the H's loss, with zero-point terms, HSE06 was 0.35 eV off on average (16% of their size). That missed our marks, but beat predicting no change between like cases. The others' mean misses were: HISS 0.36 eV (17%), r²SCAN 0.39 eV (18%). At the Si and Ge of a channel, its barriers counted from H₂ in the gas were on average 0.33 eV too low (21%), and its energies to free an H atom 0.48 eV too high (18%). Some of the measured barriers count from H₂ dissolved in the oxide, which could move that first error by 0.1 eV (6%) either way. Those are all in Si, SiGe, SiC or SiO₂, and no other material's, passivant's or step's energy was checked."], "members": [{"member": "0%: a vacancy of O, with amorphous HfO₂", "HSE06": 0.13, "HISS": 0.18, "r²SCAN": 0.05}, {"member": "100%: a vacancy of O, with amorphous ZrO₂", "note": "The two paths differ in whether Zr15–H251 changes, so some of the functionals' spread may come from that.", "HSE06": 0.12, "HISS": 0.17, "r²SCAN": 0.06}], "agreement": {"margin": 0.05, "all methods": {"on_each_member's_sign": {"agree": 1, "disagree": 0, "too_close_to_tell": 1}, "on_each_pair's_order": {"agree": 0, "disagree": 0, "too_close_to_tell": 1}}, "HISS against HSE06": {"on_each_member's_sign": {"agree": 2, "disagree": 0}, "on_each_pair's_order": {"agree": 0, "disagree": 0, "too_close_to_tell": 1}, "mean_difference": 0.05, "mean_absolute_difference_as_percent_of_the_mean_size": 40.0, "mean_absolute_difference_in_changes_between_members_as_percent_of_their_mean_size": null}, "r²SCAN against HSE06": {"on_each_member's_sign": {"agree": 1, "disagree": 0, "too_close_to_tell": 1}, "on_each_pair's_order": {"agree": 0, "disagree": 0, "too_close_to_tell": 1}, "mean_difference": -0.07, "mean_absolute_difference_as_percent_of_the_mean_size": 56.0, "mean_absolute_difference_in_changes_between_members_as_percent_of_their_mean_size": null}}}, {"quantity": "the reaction energy, in eV", "methods_and_checks": ["Plane-wave PAW DFT, with waves that fade out about a cutoff of 510 eV and end at 561, the one k-point (¼, ¼, ¼) and 0.01 eV of Gaussian smearing. A learned potential proposed each route, and r²SCAN and HSE06 each relaxed its ends and its elastic band, unless a member's note says otherwise. The other hybrids are single points on HSE06's path, and the other functionals on r²SCAN's. Each member has its own lowest route, so the partner atoms can differ, as well as what the series changes. A route has a start and an end. Each is this route's own local minimum, with the reactants or the products side by side, and their lowest form can lie well under it. Against 10 measured activation energies of H₂'s reaction with dangling bonds and of the H's loss, with zero-point terms, HSE06 was 0.35 eV off on average (16% of their size). That missed our marks, but beat predicting no change between like cases. The others' mean misses were: HISS 0.36 eV (17%), r²SCAN 0.39 eV (18%). At the Si and Ge of a channel, its barriers counted from H₂ in the gas were on average 0.33 eV too low (21%), and its energies to free an H atom 0.48 eV too high (18%). Some of the measured barriers count from H₂ dissolved in the oxide, which could move that first error by 0.1 eV (6%) either way. Those are all in Si, SiGe, SiC or SiO₂, and no other material's, passivant's or step's energy was checked."], "members": [{"member": "0%: a vacancy of O, with amorphous HfO₂", "HSE06": 1.94, "HISS": 2.1, "r²SCAN": 2.1}, {"member": "100%: a vacancy of O, with amorphous ZrO₂", "note": "The two paths differ in whether Zr15–H251 changes, so some of the functionals' spread may come from that.", "HSE06": 1.98, "HISS": 2.13, "r²SCAN": 2.18}], "agreement": {"margin": 0.05, "all methods": {"on_each_member's_sign": {"agree": 2, "disagree": 0}, "on_each_pair's_order": {"agree": 0, "disagree": 0, "too_close_to_tell": 1}}, "HISS against HSE06": {"on_each_member's_sign": {"agree": 2, "disagree": 0}, "on_each_pair's_order": {"agree": 0, "disagree": 0, "too_close_to_tell": 1}, "mean_difference": 0.155, "mean_absolute_difference_as_percent_of_the_mean_size": 7.9, "mean_absolute_difference_in_changes_between_members_as_percent_of_their_mean_size": null}, "r²SCAN against HSE06": {"on_each_member's_sign": {"agree": 2, "disagree": 0}, "on_each_pair's_order": {"agree": 0, "disagree": 0, "too_close_to_tell": 1}, "mean_difference": 0.18, "mean_absolute_difference_as_percent_of_the_mean_size": 9.2, "mean_absolute_difference_in_changes_between_members_as_percent_of_their_mean_size": null}}}]}